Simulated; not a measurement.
{"formula": "Ni2MnSi", "space_group": "Fm-3m", "property": "plasma frequency and Fermi velocity", "method": {"name": "r²SCAN", "program": "The DFT code and BoltzTraP2 26.3.1", "known_error": "In our tests on 28 metals, its plasma frequencies missed the measured ones by 13% in the median and were mostly too high, most of all in the magnets Fe and FeSn, at 1.7 and 2.6 times the measured."}, "notes": ["BoltzTraP2 interpolated the bands from 145 irreducible k-points. The sums over the Fermi surface are at 300 K, without spin–orbit coupling. The plasma frequency is Drude's, unscreened. All electrons are taken to have one mean free path λ, which isn't calculated. Correlations that make electrons heavier are left out.", "These are the figures of the magnetic order that is given, and can change much with that order.", "The remaining notes are on the crystal's structure and ground state.", "r²SCAN can give a metal moments that are too large, or that the real one lacks, and can choose the wrong order."], "values": {"plasma_frequency_eV": 6.41, "rms_fermi_velocity_1e5_m_per_s": 5.99, "resistivity_times_mean_free_path_1e-16_ohm_m2": 7.9, "spin_polarisation_of_current_percent": 58}, "structure": {"cell": {"a": 5.663}, "sites": [["Ni", "8c", 0.25, 0.25, 0.25], ["Mn", "4a", 0, 0, 0], ["Si", "4b", 0.5, 0.5, 0.5]], "relaxed_in": "r²SCAN", "starting_structure": "a calculated one from the Open Quantum Materials Database"}, "ground_state": {"method": "r²SCAN", "program": "dft", "energy_above_hull_meV_per_atom": 74, "magnetic_order": "ferromagnetic"}, "notes_on_the_results": {"notes": ["The mean plasma frequency is 5.69 eV for the majority spin and 2.94 eV for the minority spin, which add in squares. In these sums the two spins have 0.19 and 0.31 states per eV and atom, with root-mean-square velocities of 8.57 and 3.51 × 10⁵ m/s. With one relaxation time, the current's spin polarisation is 58%, in favour of the majority spin."]}, "run_times": {"this_property": ["r²SCAN single point with band energies, 3 runs (4 atoms, 17×17×17 k-mesh, spin-polarised): from 14 s (bands at 320 k-points) to 19 s (bands at 145 k-points) on 4 vCPUs (AMD EPYC), summing to 50 s.", "BoltzTraP2, band interpolation and Boltzmann transport, 2 runs (4 atoms, 6 bands): 15 s (72 irreducible k-points) and 16 s (145 irreducible k-points) on 4 vCPUs (Intel Xeon).", "Together these used 5.4 vCPU-minutes."]}}